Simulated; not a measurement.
{"formula": "Tl2PbMgO6", "space_group": "R3", "property": "effective masses", "method": {"name": "r²SCAN without spin–orbit coupling or phonons, as the bare bands' conductivity masses, averaged over each edge's carriers at 300 K", "program": "The DFT code and BoltzTraP2 26.3.1"}, "notes": ["A carrier's mass is the harmonic mean over directions.", "The distance to the next band is the least at one k-point, among the states within 0.1 eV of the edge.", "Spin–orbit coupling on its heavy atoms can change the masses markedly.", "Coordinates of k are in the reciprocal axes of the conventional cell."], "caution": "Some of these results are doubtful; see the notes after them.", "structure": {"cell": {"a": 5.595, "c": 14.542}, "sites": [["Tl", "3a", 0, 0, 0], ["Tl", "3a", 0, 0, 0.4967], ["Pb", "3a", 0, 0, 0.2202], ["Mg", "3a", 0, 0, 0.7195], ["O", "9b", 0.0499, 0.3524, 0.786], ["O", "9b", 0.0558, 0.6909, 0.2884]], "relaxed_in": "r²SCAN", "starting_structure": "a calculated one from the Alexandria database"}, "values": {"electron_mass_mₑ": 0.15, "electron_density_of_states_mass_mₑ": 0.14, "effective_density_of_conduction_states_at_300_K_per_cm3": 1.3e+18, "conduction_bottom_at": "Γ", "distance_to_the_next_conduction_band_eV": 3.26, "hole_mass_mₑ": 3.5, "hole_masses_by_direction_mₑ": {"in the ab plane": 3.0, "along c": 5.2}, "hole_density_of_states_mass_mₑ": 7.6, "effective_density_of_valence_states_at_300_K_per_cm3": 5.2e+20, "valence_top_at": "near k = (0, 0, 0.5)", "distance_to_the_next_valence_band_eV": 0.0}, "ground_state": {"method": "r²SCAN", "program": "dft", "energy_above_hull_meV_per_atom": 22, "magnetic_order": "none"}, "notes_on_the_results": {"notes": ["The gap of these bands, 0.50 eV, is well under HSE06's with spin–orbit coupling, 1.27, so a light band's mass is probably too light.", "The remaining notes are on the crystal's structure and ground state.", "In r²SCAN, a gap as narrow as this crystal's is often half the real one, or less."], "on_the_method": {"known_error": "We have no test on bands as narrow as its holes', whose masses depend strongly on the functional, and whose real carriers often hop as small polarons."}}, "run_times": {"this_property": ["r²SCAN single point with band energies, 2 runs (10 atoms, 6×6×6 k-mesh): 15 s (bands at 1 k-point) and 18 s (bands at 74 k-points) on 4 vCPUs (Intel Xeon).", "r²SCAN single point with band energies, 4 runs (10 atoms, 6×6×6 k-mesh): from 11 s (bands at 281 k-points) to 24 s (bands at 320 k-points) on 16 vCPUs (Intel Xeon), summing to 60 s.", "BoltzTraP2, band interpolation and Boltzmann transport (10 atoms, 5 bands, 592 irreducible k-points): 8 s on 4 vCPUs (Intel Xeon).", "Together these used 19 vCPU-minutes."]}}